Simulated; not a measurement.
{"formula": "Pd2InGa", "space_group": "P6_3/mmc", "property": "optical response and colour of a metal", "method": {"name": "r²SCAN", "program": "dft", "known_error": "In our tests on 21 metals, its reflectance near 633 nm missed the measured one by 4 percentage points in the median, but by 19 to 28 in copper, TiN and AuAl₂, and in an earlier test by 38 in VN."}, "notes": ["The spectrum is that of independent particles, without local fields or spin–orbit coupling. The free electrons' damping isn't calculated, but taken as 0.1 eV. The transitions between bands are smeared by 0.1 eV, and their lifetimes, which would smooth peaks and dips, are left out.", "A reflectance is a flat surface's at normal incidence, and the colour is that of its mirror reflection in daylight. They and ε are means over polarisations. The film is free-standing and has that mean ε, and the sunlight is AM1.5G. The sphere is far smaller than the wavelength, and a value for a range is a mean over photon energy. The dip is the lowest clear local minimum from 390 to 750 nm, and its place is only rough.", "The lowest plasmon is taken as the first energy at which ε₁ rises through zero with an ε₂ under 2, or under 5 if that zero is sharp. The strongest peak of energy loss can lie far higher. Over 8 eV ε₁ often grazes zero, so the plasmon can be many eV wide, and another zero could have counted. Its energy hasn't been tested against measurement."], "values": {"unscreened_plasma_energy_of_free_electrons_eV": 6.0, "least_unscreened_plasma_energy_over_polarisations_eV": 4.11, "polarisation_of_plasmon_and_onset": "across c", "lowest_plasmon_eV": 12.77, "interband_onset_eV": null, "reflectance_percent": {"450 nm": 56, "550 nm": 58, "633 nm": 58, "650 nm": 59}, "permittivity_at_633_nm": {"ε1": -1.6, "ε2": 16}, "dip_in_reflectance": {"wavelength_nm": 470, "reflectance_percent": 55}, "interband_ε2": {"0.5 eV": 34, "0.75 eV": 46, "1 eV": 19, "1.25 eV": 15, "1.5 eV": 19, "2 eV": 16, "3 eV": 14, "5 eV": 6.1}, "plasmonic_quality_−ε1/ε2_at_633_nm": 0.1, "colour_CIELAB": {"L*": 80, "a*": -1, "b*": 1, "C*": 1}, "sunlight_absorbed_by_an_opaque_piece_percent": 37, "daylight_through_a_10_nm_film_percent": 25, "width_of_hyperbolic_range_eV": 0.0, "absorption_of_a_small_sphere_in_water_um2_per_um3": {"400 to 700 nm": 16, "700 to 1350 nm": 5.2}, "mean_interband_ε2_from_800_to_2500_nm": 27}, "structure": {"cell": {"a": 4.174, "c": 9.096}, "sites": [["Pd", "4f", "1/3", "2/3", 0.5914], ["In", "2c", "1/3", "2/3", 0.25], ["Ga", "2a", 0, 0, 0]], "relaxed_in": "r²SCAN", "starting_structure": "a calculated one from the Alexandria database"}, "ground_state": {"method": "r²SCAN", "program": "dft", "energy_above_hull_meV_per_atom": 10, "magnetic_order": "none"}, "notes_on_the_results": {"notes": ["The free electrons' plasma energy is 6.00 eV (6.8 across c and 4.1 along c). The plasmon is given for light polarised across c, where the crystal conducts best. With the transitions between bands, the lowest plasmon lies at 12.77 eV, where that polarisation's ε₁ rises through zero and ε₂, with the free electrons' part, is 1.3.", "Up to 8 eV, the mean ε₂ of the transitions between bands has a local peak of 50 at 0.7 eV. For light polarised across c, the ε₂ of the transitions between bands is already over 1 at 0.3 eV, the lowest energy that is looked at, so no onset is given. A clear window, in which it stays under 1 just above the plasmon, is looked for only where the plasmon lies under 5 eV.", "At 633 nm, by axis, ε is −8.8 + 15i across c and 13 + 19i along c. Depending on the polarisation, it reflects 63% across c and 48% along c, a contrast of 15 points.", "The absorption of a small sphere of it in water has no strong, clear peak between 0.5 and 5 eV, but rises to 77 μm² per μm³ by 5 eV. The sphere's plasmon needs ε₁ near −3.5 and a small ε₂.", "From 1.06 eV to 2.76 eV, ε₁ is negative for one polarisation and positive for another, and that is the widest of several such stretches. But to count as hyperbolic it has to be larger in size than ε₂ in both, and no such range is 0.05 eV wide. Within that stretch it comes nearest at 1.68 eV, where ε is −13 + 19i across c and 11 + 14i along c."]}, "run_times": {"this_property": ["r²SCAN single point with independent-particle optics (8 atoms, 605 k-points, 126 bands, k·p interpolation between the k-points): 77 s on 4 vCPUs (AMD EPYC)."]}}